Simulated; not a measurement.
{"formula": "Rb3AgPd2F9", "space_group": "P-3m1", "property": "altermagnetism and spin splitting", "method": {"name": "r²SCAN", "program": "dft", "known_error": "Its classing of a given order agreed with a second analysis for all 137 antiferromagnets in our tests, so it is as sure as the calculated order and structure."}, "notes": ["These values belong to the calculated collinear order, which may well not be the real one, and another order would have others.", "In the calculated order, spins are opposed in all of the Pd–Pd pairs at 4.28 Å and in none at 6.11 Å. The real crystal's pattern can be another.", "The remaining notes are on the crystal's structure and ground state.", "Without a U, r²SCAN can turn an insulating oxide or halide with moments into a metal.", "r²SCAN can give a metal moments that are too large, or that the real one lacks, and can choose the wrong order."], "structure": {"cell": {"a": 6.105, "c": 7.491}, "sites": [["Rb", "1a", 0, 0, 0], ["Rb", "2d", "1/3", "2/3", 0.338], ["Ag", "1b", 0, 0, 0.5], ["Pd", "2d", "1/3", "2/3", 0.8382], ["F", "3e", 0.5, 0, 0], ["F", "6i", 0.1717, 0.8283, 0.6756]], "relaxed_in": "r²SCAN", "starting_structure": "a calculated one from the Alexandria database"}, "values": {"is_altermagnet": false, "largest_spin_moment_within_a_sphere_μB": 1.06}, "ground_state": {"method": "r²SCAN", "program": "dft", "energy_above_hull_meV_per_atom": 13, "magnetic_order": "antiferromagnetic"}, "notes_on_the_results": {"notes": ["It isn't an altermagnet, since a translation takes one spin's atoms to the other's, which makes the two spins' bands the same at every k-point. None of the orders that were searched is one.", "The remaining notes are on the crystal's structure and ground state.", "The ground state's Fermi level lies about 0.2 eV below a gap of about 0.9 eV, with 2 holes between them for every 30 atoms."]}}